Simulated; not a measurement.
{"formula": "GaSiSe3", "space_group": "C2/m", "property": "band gap", "method": {"name": "HSE06, without phonons or spin–orbit coupling, but for the values that name the coupling", "program": "dft", "known_error": "In our tests on 150 semiconductors to which it gave 1 to 4 eV, HSE06 missed the measured gap by 0.3 eV on average, and was up to about 1 eV too narrow in ionic ones."}, "notes": ["HSE06's band edges were sought on its k-mesh, at points where the ground state's bands lie at or near their edges, and where its own levels pointed to a narrower gap. So a place that symmetry doesn't fix is usually taken from those bands, and is only rough.", "Coordinates of k are in the reciprocal axes of the conventional cell."], "structure": {"cell": {"a": 14.112, "b": 3.594, "c": 9.752, "beta": 98.57}, "sites": [["Ga", "4i", 0.0775, 0, 0.4628], ["Si", "4i", 0.4118, 0, 0.2057], ["Se", "4i", 0.1332, 0, 0.9375], ["Se", "4i", 0.3232, 0, 0.3848], ["Se", "4i", 0.4253, 0, 0.7286]], "relaxed_in": "r²SCAN+rVV10", "starting_structure": "a calculated one from the Alexandria database"}, "values": {"band_gap_eV": 2.08, "gap_type": "indirect", "valence_top_at": "near k = (0, 0.16, 0)", "conduction_bottom_at": "near k = (0.35, 0.49, 0.06)", "least_direct_gap_eV": 2.38, "least_direct_gap_at": "near k = (0.26, 0, −0.13)", "band_gap_with_spin_orbit_eV": 2.07}, "ground_state": {"method": "r²SCAN+rVV10", "program": "dft", "energy_above_hull_meV_per_atom": 74, "band_gap_eV": 1.63, "magnetic_order": "none"}, "notes_on_the_results": {"notes": ["The gap with spin–orbit coupling is HSE06's, less the 0.01 eV that the coupling takes from the gap in r²SCAN on this structure."]}, "run_times": {"this_property": ["HSE06 single point with band energies (10 atoms, 60 k-points, bands at 8 k-points): 24 s on 16 vCPUs (AMD EPYC).", "r²SCAN single point, 2 runs (10 atoms): 6 s (40 k-points) and 16 s (180 k-points) on 4 vCPUs (AMD EPYC).", "r²SCAN single point with band energies (10 atoms, 40 k-points, bands at 90 k-points): 7 s on 16 vCPUs (AMD EPYC).", "r²SCAN single point with band energies, 2 runs (10 atoms, 40 k-points): 6 s (bands at 15 k-points) and 16 s (bands at 38 k-points) on 4 vCPUs (AMD EPYC).", "r²SCAN+SOC single point with band energies (10 atoms, 40 k-points, with a search for the band edges over many further k-points): 15 s on 16 vCPUs (AMD EPYC).", "Together these used 15 vCPU-minutes.", "Of these, the runs added for a study of the band edges with spin–orbit coupling (methods run: r²SCAN, r²SCAN+SOC) used 8.8 vCPU-minutes.", "A calculation may also rest on runs that weren't added for it."]}}